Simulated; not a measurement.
{"formula": "K2InSn2Cl7", "space_group": "Imm2", "property": "Mössbauer parameters", "of": {"nucleus": "119Sn"}, "method": {"name": "r²SCAN+rVV10", "program": "dft", "known_error": "In our tests its isomer shifts missed 27 measured ones by 0.12 mm/s on average, and its splittings were typically a quarter off, and too large for tin(II)."}, "notes": ["The parameters are for atoms at rest. Velocities are for the γ ray of 23.87 keV. The splitting has the sign of eQVzz, for the excited level's tabulated quadrupole moment Q of −132 mb (Stone, IAEA, INDC(NDS)-0833, 2021).", "The isomer shift is against CaSnO₃ or SnO₂, from the density at the nucleus by a straight line that is fitted to the measured shifts of 27 sites. How well it ranks similar crystals hasn't been tested.", "Spin–orbit coupling is left out, which can move the gradients at and beside In and Sn. In our tests it moved some heavy elements' by next to nothing, and Bi's in Bi₂Se₃ by over half.", "The remaining notes are on the crystal's structure and ground state.", "The gap of a halide in r²SCAN+rVV10 is typically 25 to 35% too narrow, by our tests.", "With spin–orbit coupling a gap in r²SCAN+rVV10 is usually too narrow, so it needn't be nearer the real one than the gap without."], "caution": "The crystal's structure or ground state is in some doubt; see the notes after the results.", "structure": {"cell": {"a": 5.576, "b": 23.839, "c": 6.042}, "sites": [["K", "4d", 0, 0.2817, 0], ["In", "2a", 0, 0, 0.4253], ["Sn", "4d", 0, 0.3891, 0.5659], ["Cl", "2b", 0, 0.5, 0.6634], ["Cl", "4d", 0, 0.1006, 0.0919], ["Cl", "4d", 0, 0.2673, 0.4937], ["Cl", "4d", 0, 0.4064, 0.1593]], "relaxed_in": "r²SCAN+rVV10", "starting_structure": "a calculated one from the Alexandria database"}, "values": {"sites": {"Sn": {"isomer_shift_mm_per_s": 3.85, "quadrupole_splitting_mm_per_s": 1.16, "Vzz_1e21_V_per_m2": -13.9, "asymmetry": 0.06, "Vzz_axis": "towards a neighbouring Cl"}}}, "ground_state": {"method": "r²SCAN+rVV10", "program": "dft", "energy_above_hull_meV_per_atom": 119, "magnetic_order": "none"}, "notes_on_the_results": {"notes": ["By Löwdin's projections, Sn's valence shell holds 1.86 s and 1.45 p electrons, of which the p orbital along the axis of Vzz holds 0.54 electrons, and the two across it 0.46 each on average. These counts move charge from anions to cations, so they compare only between sites with like neighbours, and to about 0.03 electron. In our tests an imbalance of under 0.2 electron followed the gradient poorly. In a few test crystals an s electron was worth about +3.6 mm/s of shift, and a p electron −0.4.", "The remaining notes are on the crystal's structure and ground state.", "The crystal's relaxation moved far from the starting structure."]}, "run_times": {"this_property": ["r²SCAN+rVV10 single point with electric field gradients (12 atoms, 100 k-points): 55 s on 4 vCPUs (Intel Xeon).", "r²SCAN+rVV10 single point (12 atoms, 100 k-points): 75 s on 4 vCPUs (Intel Xeon).", "Together these used 8.7 vCPU-minutes."]}}